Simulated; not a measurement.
{"formula": "RbAg3Ca4F12", "space_group": "Im-3", "property": "refractive index and optical absorption", "method": {"name": "r²SCAN by independent particles, moved to HSE06's gap, without excitons, local fields, phonons or spin–orbit coupling", "program": "dft", "known_error": "In our tests on 54 crystals with direct gaps over 1.2 eV, it missed the refractive index measured below the gap by 3% on average, while Abbe numbers were about a quarter too high, and absorption near the edge was often only half the measured."}, "notes": ["The onsets rest on HSE06's gap, which is too narrow in such halides, and leave out excitons, which lower a real edge and so take back part of that error. In our tests on five, that gap lay from 1.5 eV under the measured edge of absorption to 0.3 above it.", "The remaining notes are on the crystal's structure and ground state.", "r²SCAN puts Cu's and Ag's filled d levels too high, so such a compound's gap is typically 1 to 2 eV too narrow, and can close."], "caution": "Some of these results are doubtful; see the notes after them.", "structure": {"cell": {"a": 8.58}, "sites": [["Rb", "2a", 0, 0, 0], ["Ag", "6b", 0, 0.5, 0.5], ["Ca", "8c", 0.25, 0.25, 0.25], ["F", "24g", 0, 0.1873, 0.2962]], "relaxed_in": "r²SCAN", "starting_structure": "a calculated one from the Alexandria database"}, "values": {"refractive_index_at_long_wavelengths": 1.52, "electronic_permittivity": 2.32, "refractive_index_at_589_nm": 1.53, "abbe_number": 67, "onset_of_direct_absorption_at_1_per_μm_eV": 5.33, "onset_above_band_gap_eV": 0.93, "onset_of_direct_absorption_at_10_per_μm_eV": 7.59, "direct_absorption_at_589_nm_per_μm": 0, "efficiency_of_an_ideal_solar_cell_0.5_μm_thick_by_direct_absorption_percent": 0.0}, "ground_state": {"method": "r²SCAN", "program": "dft", "energy_above_hull_meV_per_atom": 56, "magnetic_order": "none"}, "notes_on_the_results": {"notes": ["Every transition is moved up by 1.51 eV, which makes the least direct gap 4.45 eV, as in HSE06. The band gap in HSE06 is 4.40 eV, and without phonons nothing is absorbed between the two.", "The transition across r²SCAN's least direct gap, at Γ, is forbidden or nearly so: its Kane energy 2|p|²/m is under 0.01 eV. The first transition at that point whose mean Kane energy is 1 eV or more lies 2.75 eV higher.", "Direct absorption that is under 1 per μm, but can still matter in a thick piece, begins at the least direct gap of 4.45 eV.", "Up to 11 eV, the mean ε₂, smoothed by 0.1 eV, has a peak of 2.9 at 9.5 eV.", "Spin–orbit coupling, which is left out, narrows the band gap by 0.06 eV, and may move the onsets by as much."]}, "run_times": {"this_property": ["HSE06 single point with band energies (20 atoms, 3×3×3 k-mesh, bands at 3 k-points): 19 s on 16 vCPUs (Intel Xeon).", "r²SCAN single point with independent-particle optics (20 atoms, 4×4×4 k-mesh, 181 bands, k·p interpolation between the k-points): 47 s on 4 vCPUs (Intel Xeon).", "r²SCAN single point with independent-particle optics (20 atoms, 4×4×4 k-mesh, 1 k-point for the optics, 54 empty bands): 17 s on 4 vCPUs (Intel Xeon).", "Together these used 9.3 vCPU-minutes."]}}